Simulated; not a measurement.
{"formula": "SiO2", "space_group": "I-4", "property": "orbital make-up of the electronic states", "method": {"name": "r²SCAN, with Löwdin's projections of the states", "program": "our DFT code", "known_error": "In our tests on 61 crystals, our DFT code and VASP agreed within 0.05 eV on a centre and 1 point on a share nine times in ten, but another choice of orbitals often changes a share by 10 to 60% of itself, and typically moves a centre by 0.1 eV, or by 0.3 for an early metal's d and 0.7 for a metal's p."}, "notes": ["Our DFT code projects the states on free atoms' orbitals, made orthogonal by Löwdin's method, and our own script averages over energy, so counts and shares are approximate.", "A shell's centre is the mean energy of the middle 80% of its filled states, over all its element's atoms, and its marks are the means around their 10% and 90% points. Its count includes its share of the bonds, so a formally empty shell has one too.", "What a shell has below the lowest energy that is counted, as in the 2s bands of N, O and F, is left out, so its count can be short.", "Energies are from the valence-band top, and states are counted down to −12 eV. A shell may have gaps between its marks, so its centre is a mean and needn't be a level. Weight in a distant band can pull a mark far out, and the centre too.", "The shares of the highest filled and the lowest empty state are means over any states that are degenerate with them. Those within 0.3 eV can differ, since a flatter band nearby can outweigh that state.", "The remaining notes are on the crystal's structure and ground state.", "The gap in r²SCAN is typically 20 to 30% too narrow, by our tests."], "caution": "Some of these results are doubtful; see the notes after them.", "structure": {"cell": {"a": 8.737, "c": 5.004}, "sites": [["Si", "8g", 0.1752, 0.1771, 0.017], ["O", "8g", 0.0037, 0.7964, 0.083], ["O", "8g", 0.2067, 0.7275, 0.715]], "relaxed_in": "r²SCAN", "starting_structure": "a calculated one from the Alexandria database"}, "values": {"filled_shells": {"Si 3p": {"electrons_per_atom": 0.9, "centre_eV": -4.45, "lower_mark_eV": -6.7, "upper_mark_eV": -1.7}, "O 2p": {"electrons_per_atom": 5.2, "centre_eV": -2.58, "lower_mark_eV": -6.6, "upper_mark_eV": -0.4}}, "shares_within_0.3_eV_of_the_valence_band_top_percent": {"O 2p": 98, "Si 3p": 1, "the rest": 1}, "shares_within_0.3_eV_of_the_conduction_band_bottom_percent": {"Si 3p": 6, "O 2p": 3, "the rest": 91}, "shares_of_the_highest_filled_state_percent": {"O 2p": 99, "the rest": 1}, "shares_of_the_lowest_empty_state_percent": {"O 2p": 2, "the rest": 98}}, "ground_state": {"method": "r²SCAN", "program": "our DFT code", "energy_above_hull_meV_per_atom": 12, "magnetic_order": "none"}, "notes_on_the_results": {"notes": ["The rest of the states lies in shells that aren't named, such as most elements' outer s, or in no orbital, as between the atoms. At the conduction-band bottom it is so large that the named shells are a poor description.", "The remaining notes are on the crystal's structure and ground state.", "The crystal lies 12 meV per atom above another structure of this formula, a measured one (COD 9005017) in space group P3_221."]}, "run_times": {"this_property": ["Our DFT code, r²SCAN single point with density of states (12 atoms, 6×6×6 k-mesh, 13×13×13 k-mesh for the density of states): 37 s on 16 vCPUs (Intel Xeon)."]}}